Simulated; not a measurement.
{"formula": "ZrWGe", "space_group": "Pnma", "property": "orbital make-up of the electronic states", "method": {"name": "r²SCAN, with Löwdin's projections of the states", "program": "our DFT code", "known_error": "In our tests on 61 crystals, our DFT code and VASP agreed within 0.05 eV on a centre and 1 point on a share nine times in ten, but another choice of orbitals often changes a share by 10 to 60% of itself, and typically moves a centre by 0.1 eV, or by 0.3 for an early metal's d and 0.7 for a metal's p."}, "notes": ["Our DFT code projects the states on free atoms' orbitals, made orthogonal by Löwdin's method, and our own script averages over energy, so counts and shares are approximate.", "A shell's centre is the mean energy of the middle 80% of its filled states, over all its element's atoms, and its marks are the means around their 10% and 90% points. Its count includes its share of the bonds, so a formally empty shell has one too.", "Energies are from the Fermi level, and states are counted down to −17 eV. A shell may have gaps between its marks, so its centre is a mean and needn't be a level. Weight in a distant band can pull a mark far out, and the centre too.", "Densities of states are of both spins, and are converged to about 5%, except beside narrow peaks and in dips. Those at the Fermi level are averaged over about 0.1 eV, so beside a steep edge they take in its tail.", "The rest of the states lies in shells that aren't named, such as most elements' outer s, or in no orbital, as between the atoms. Most metals' empty p shells aren't projected on, so their neighbours' counts and shares take in part of that weight.", "These states are calculated without spin–orbit coupling, which would split W 5d."], "structure": {"cell": {"a": 7.013, "b": 3.588, "c": 8.325}, "sites": [["Zr", "4c", 0.0464, 0.25, 0.1669], ["W", "4c", 0.1269, 0.25, 0.5579], ["Ge", "4c", 0.2505, 0.25, 0.8587]], "relaxed_in": "r²SCAN", "starting_structure": "a calculated one from the Alexandria database"}, "values": {"filled_shells": {"Zr 4d": {"electrons_per_atom": 3.1, "centre_eV": -2.56, "lower_mark_eV": -6.5, "upper_mark_eV": -0.8}, "W 5d": {"electrons_per_atom": 5.0, "centre_eV": -2.85, "lower_mark_eV": -5.6, "upper_mark_eV": -1.1}, "Ge 4s": {"electrons_per_atom": 1.3, "centre_eV": -9.99, "lower_mark_eV": -10.9, "upper_mark_eV": -6.8}, "Ge 4p": {"electrons_per_atom": 3.0, "centre_eV": -3.91, "lower_mark_eV": -5.9, "upper_mark_eV": -1.9}}, "states_at_the_fermi_level_per_eV_per_atom": 0.38, "mean_states_per_eV_per_atom_in_ranges_from_the_fermi_level": {"−1.5 to 0 eV": 0.36, "−0.3 to 0 eV": 0.37, "0 to 0.3 eV": 0.37, "0 to 1.5 eV": 0.66}, "shares_at_the_fermi_level_percent": {"Zr 4d": 45, "W 5d": 43, "Ge 4p": 7, "Ge 4s": 1, "the rest": 5}, "states_at_the_fermi_level_per_eV_per_atom_of_its_element": {"Zr 4d": 0.51, "W 5d": 0.49, "Ge 4s": 0.007, "Ge 4p": 0.078}}, "ground_state": {"method": "r²SCAN", "program": "our DFT code", "energy_above_hull_meV_per_atom": 52, "magnetic_order": "none"}, "notes_on_the_results": {"notes": ["Within 1.5 eV of the Fermi level the density of states, per eV and atom and averaged over about 0.1 eV, is highest (0.84) at +0.95 eV. Within 1.5 eV of the Fermi level it is lowest (0.19) at −0.50 eV."]}, "run_times": {"this_property": ["Our DFT code, r²SCAN single point with density of states (12 atoms, 250 k-points, 1,440-point k-mesh for the density of states): 30 s on 16 vCPUs (AMD EPYC)."]}}